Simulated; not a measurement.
{"material": "CuPd(110) on HfO₂(101) (tetragonal zirconia structure)", "family": "metal films on oxides and halides", "design": {"metal": "CuPd(110)", "substrate": "t-HfO2(101)"}, "interface": "CuPd(110) on HfO₂(101) (tetragonal zirconia structure)", "metal_structure": "caesium chloride", "model": "A clean film on a clean face, at 0 K. It is strained to a common cell with at least six of its atoms to a layer, and never to a smaller one or a multiple of that, even where the two lattices match, so it usually meets the face at many different sites. The work of adhesion is the work to part them, or twice the metal's surface energy if that is less. The contact angle follows from it by the Young–Dupré equation.", "method": "r²SCAN+rVV10 with PAW at 450 eV, in the DFT code. The learned potential PET-MAD searched for the face's reconstruction and the film's placing, and DFT relaxed the lowest that it found, with the ceramic's lower half held and the film's outer layers rigid. There is no dipole correction. Each material's crystal and surface energy, and an insulator's band edges, were calculated once beforehand, and aren't among this design's timed runs.", "check_against_measurements": {"summary": "The work of adhesion was compared with published wetting, mostly read at second hand (Harding 1970, Ogino 1973, Li 1992, Gladkikh 2015, and others). Nearly all is of liquid drops, whose works were divided by 0.78, the median ratio of the liquids' measured tensions to the calculated surface energies. On 46 pairs, changes were 0.73 J/m² off, against 0.84 for predicting none, but changes of substrate alone were no better than predicting none, and Fe, Co and Ni on silica came out about 1 J/m² too low. So the least change is supported only for a change of metal. A single contact angle, fitted to all pairs, does better, at 0.60. Pairs that reacted in the laboratory were left out, though some are allowed here, such as Ti on MgO. The angle was not scored, and the height and the barrier are unchecked. Three pairs that were found later, on Y₂O₃ and BaTiO₃, were missed by 0.4 to 0.6 J/m², and leave those figures nearly as they are. Only 16 of the listed crystals were compared, so the rest are unchecked, as are films of Sb, Bi and compounds.", "properties": {"work of adhesion": {"bar": "missed, with an error in a change of 0.73 J/m² where at most 0.45 was allowed, and 73% of signs right where 80% were needed", "least_change_taken_as_resolved": "0.8 J/m²"}}, "failed": {"a work of adhesion's change between two substrates": "an error in a change of 0.68 J/m², against a bar of 0.45 and 0.60 for predicting no change"}}, "warnings": ["The film is perfectly ordered, and none of its elements is let gather at a face. Its contact angle is only formal."], "work_of_adhesion_J_per_m2": 1.26, "work_to_part_J_per_m2": 1.26, "work_to_part_before_sides_relax_J_per_m2": 1.5, "work_to_part_by_PET_MAD_J_per_m2": 0.9, "given_back_as_sides_relax_J_per_m2": {"film": 0.06, "ceramic": 0.18}, "contact_angle_degrees": 111, "metal_surface_energy_J_per_m2": 1.95, "ceramic_surface_energy_mean_of_both_faces_J_per_m2": 1.57, "first_layer_above_highest_ceramic_atom_angstrom": 1.7, "first_layer_to_nearest_ceramic_atom": {"Cu–O": {"least_angstrom": 2.01, "mean_angstrom": 2.43, "film_atoms": 7, "film_atoms_near_the_least": 4, "near_means_within_angstrom": 0.35}, "Cu–Hf": {"least_angstrom": 2.96, "mean_angstrom": 3.17, "film_atoms": 7, "film_atoms_near_the_least": 6, "near_means_within_angstrom": 0.35}, "Pd–O": {"least_angstrom": 2.16, "mean_angstrom": 2.43, "film_atoms": 7, "film_atoms_near_the_least": 5, "near_means_within_angstrom": 0.35}, "Pd–Hf": {"least_angstrom": 2.87, "mean_angstrom": 3.0, "film_atoms": 7, "film_atoms_near_the_least": 7, "near_means_within_angstrom": 0.35}}, "in_the_top_angstrom_of_a_cell_of_the_bare_face": "2 O and 2 Hf", "area_angstrom2": 89.7, "film_principal_strains": [0.0694, -0.0366], "angle_as_laid_between_film_shortest_in_plane_bond_and_face_shortest_repeat_degrees": 10.0, "k_mesh": [3, 3, 1], "electron_barrier_with_HSE06_edges_eV": 2.66, "ceramic_HSE06_gap_on_its_mesh_eV": 6.36, "barrier_range_over_the_middle_atoms_eV": 0.5, "barrier_definition": "The bulk's HSE06 conduction edge, lined up on the electrostatic potential at the slab's middle atoms, less the slab's r²SCAN+rVV10 Fermi level. The range is the span of those atoms' line-ups. That span is between single sites of a thin, relaxed slab, and isn't the mean's error. In 173 test designs the innermost atoms alone moved the mean by at most about 0.25 eV.", "bulk_HSE06_and_r2SCAN_edges_seconds_on_16_CPUs": 11, "crystals": ["CuPd is indexed in Pm-3m, with a = 2.966 Å, as DFT relaxed it. It started from the Crystallography Open Database's entry 9008813, which PET-MAD relaxed first."], "structure_relaxed_by_PET_MAD": {"cell_angstrom": [[-6.285, 7.137, 0.0], [-6.285, -7.137, 0.0], [0.0, 0.0, 26.892]], "elements": ["O", "O", "O", "O", "O", "O", "O", "O", "Hf", "Hf", "Hf", "Hf", "Hf", "Hf", "Hf", "Hf", "O", "O", "O", "O", "O", "O", "O", "O", "O", "O", "O", "O", "O", "O", "O", "O", "Hf", "Hf", "Hf", "Hf", "Hf", "Hf", "Hf", "Hf", "O", "O", "O", "O", "O", "O", "O", "O", "O", "O", "O", "O", "O", "O", "O", "O", "Hf", "Hf", "Hf", "Hf", "Hf", "Hf", "Hf", "Hf", "O", "O", "O", "O", "O", "O", "O", "O", "Pd", "Pd", "Pd", "Pd", "Pd", "Pd", "Pd", "Cu", "Cu", "Cu", "Cu", "Cu", "Cu", "Cu", "Pd", "Pd", "Pd", "Pd", "Pd", "Pd", "Pd", "Cu", "Cu", "Cu", "Cu", "Cu", "Cu", "Cu", "Pd", "Pd", "Pd", "Pd", "Pd", "Pd", "Pd", "Cu", "Cu", "Cu", "Cu", "Cu", "Cu", "Cu", "Pd", "Pd", "Pd", "Pd", "Pd", "Pd", "Pd", "Cu", "Cu", "Cu", "Cu", "Cu", "Cu", "Cu"], "positions_angstrom": [[-7.322, -1.971, 5.5], [-7.322, -5.54, 5.5], [-7.322, 1.598, 5.5], [-7.322, 5.166, 5.5], [-4.501, 3.524, 5.749], [-4.501, -0.045, 5.749], [-10.786, -0.045, 5.749], [-4.501, -3.613, 5.749], [-8.534, -3.506, 6.448], [-2.248, 0.063, 6.448], [-8.534, 0.063, 6.448], [-8.534, 3.631, 6.448], [-5.469, 5.288, 6.359], [-5.469, 1.719, 6.359], [-5.469, -5.418, 6.359], [-5.469, -1.849, 6.359], [-9.366, -1.778, 7.045], [-3.081, 1.79, 7.045], [-9.366, 1.79, 7.045], [-3.081, -1.778, 7.045], [-6.664, -3.693, 7.266], [-0.379, -0.125, 7.266], [-6.664, -0.125, 7.266], [-6.664, 3.444, 7.266], [-5.237, 5.236, 8.417], [-5.237, 1.667, 8.417], [-5.237, -5.47, 8.417], [-5.237, -1.901, 8.417], [-8.788, -3.569, 8.719], [-2.503, 0.0, 8.719], [-8.788, 0.0, 8.719], [-8.788, 3.569, 8.719], [-6.492, -3.569, 9.303], [-0.207, -0.0, 9.303], [-6.492, 0.0, 9.303], [-6.492, 3.569, 9.303], [-9.635, -1.784, 9.303], [-3.35, 1.784, 9.303], [-9.635, 1.784, 9.303], [-3.35, -1.784, 9.303], [-7.354, -1.79, 9.951], [-7.345, -5.366, 9.949], [-7.346, 1.771, 9.97], [-7.345, 5.336, 9.969], [-4.583, 3.476, 10.207], [-4.638, -0.085, 10.18], [-10.927, -0.1, 10.202], [-4.611, -3.66, 10.166], [-9.466, -1.785, 11.418], [-3.155, 1.598, 11.399], [-9.496, 1.716, 11.363], [-3.214, -1.842, 11.342], [-6.728, -3.578, 11.602], [-0.494, -0.014, 11.706], [-6.744, -0.022, 11.712], [-6.698, 3.546, 11.661], [-4.449, 3.554, 12.244], [-4.456, -0.038, 12.219], [-10.729, -0.024, 12.247], [-4.421, -3.595, 12.2], [-7.572, -1.828, 12.277], [-7.563, -5.313, 12.223], [-7.618, 1.777, 12.243], [-7.626, 5.324, 12.22], [-5.332, 5.321, 12.894], [-5.286, 1.758, 12.863], [-5.351, -5.341, 12.876], [-5.362, -1.852, 12.829], [-8.792, -3.656, 13.087], [-2.67, -0.363, 13.277], [-8.888, 0.122, 13.207], [-8.825, 3.529, 13.048], [-12.215, 4.686, 14.98], [-8.62, -1.481, 15.052], [-10.585, -5.517, 15.061], [-11.434, -0.546, 15.113], [-13.208, -4.561, 15.108], [-14.079, 0.571, 14.972], [-9.515, 3.611, 15.103], [-6.414, 0.066, 15.147], [-9.139, 1.034, 15.051], [-10.948, -2.993, 15.211], [-11.8, 2.067, 14.934], [-13.603, -1.974, 15.228], [-8.229, -4.001, 14.987], [-16.254, -0.921, 15.103], [-5.219, -0.886, 17.2], [-7.945, 0.141, 17.213], [-9.682, -3.928, 17.194], [-10.655, 1.156, 17.144], [-12.433, -2.914, 17.264], [-13.308, 2.187, 17.067], [-15.156, -1.901, 17.25], [-7.437, -2.414, 17.113], [-10.162, -1.386, 17.184], [-11.969, -5.465, 17.191], [-12.922, -0.339, 17.181], [-8.416, 2.671, 17.192], [-15.576, 0.679, 17.128], [-11.09, 3.696, 17.118], [-12.542, 3.915, 19.294], [-8.951, -2.203, 19.294], [-10.747, -6.281, 19.294], [-11.645, -1.183, 19.294], [-13.44, -5.262, 19.294], [-14.338, -0.164, 19.294], [-9.849, 2.895, 19.294], [-6.706, -0.674, 19.294], [-9.4, 0.346, 19.294], [-11.196, -3.732, 19.294], [-12.094, 1.366, 19.294], [-13.889, -2.713, 19.294], [-8.502, -4.752, 19.294], [-16.583, -1.693, 19.294], [-5.359, -1.183, 21.392], [-8.053, -0.164, 21.392], [-9.849, -4.242, 21.392], [-10.747, 0.856, 21.392], [-12.543, -3.222, 21.392], [-13.44, 1.876, 21.392], [-15.236, -2.203, 21.392], [-7.604, -2.713, 21.392], [-10.298, -1.693, 21.392], [-12.094, -5.771, 21.392], [-12.991, -0.673, 21.392], [-8.502, 2.385, 21.392], [-15.685, 0.346, 21.392], [-11.196, 3.405, 21.392]]}, "structure_relaxed_by_DFT": {"cell_angstrom": [[-6.285, 7.137, 0.0], [-6.285, -7.137, 0.0], [0.0, 0.0, 26.892]], "elements": ["O", "O", "O", "O", "O", "O", "O", "O", "Hf", "Hf", "Hf", "Hf", "Hf", "Hf", "Hf", "Hf", "O", "O", "O", "O", "O", "O", "O", "O", "O", "O", "O", "O", "O", "O", "O", "O", "Hf", "Hf", "Hf", "Hf", "Hf", "Hf", "Hf", "Hf", "O", "O", "O", "O", "O", "O", "O", "O", "O", "O", "O", "O", "O", "O", "O", "O", "Hf", "Hf", "Hf", "Hf", "Hf", "Hf", "Hf", "Hf", "O", "O", "O", "O", "O", "O", "O", "O", "Pd", "Pd", "Pd", "Pd", "Pd", "Pd", "Pd", "Cu", "Cu", "Cu", "Cu", "Cu", "Cu", "Cu", "Pd", "Pd", "Pd", "Pd", "Pd", "Pd", "Pd", "Cu", "Cu", "Cu", "Cu", "Cu", "Cu", "Cu", "Pd", "Pd", "Pd", "Pd", "Pd", "Pd", "Pd", "Cu", "Cu", "Cu", "Cu", "Cu", "Cu", "Cu", "Pd", "Pd", "Pd", "Pd", "Pd", "Pd", "Pd", "Cu", "Cu", "Cu", "Cu", "Cu", "Cu", "Cu"], "positions_angstrom": [[-7.322, -1.971, 5.5], [-7.322, -5.54, 5.5], [-7.322, 1.598, 5.5], [-7.322, 5.166, 5.5], [-4.501, 3.524, 5.749], [-4.501, -0.045, 5.749], [-10.786, -0.045, 5.749], [-4.501, -3.613, 5.749], [-8.534, -3.506, 6.448], [-2.248, 0.063, 6.448], [-8.534, 0.063, 6.448], [-8.534, 3.631, 6.448], [-5.469, 5.288, 6.359], [-5.469, 1.719, 6.359], [-5.469, -5.418, 6.359], [-5.469, -1.849, 6.359], [-9.366, -1.778, 7.045], [-3.081, 1.79, 7.045], [-9.366, 1.79, 7.045], [-3.081, -1.778, 7.045], [-6.664, -3.693, 7.266], [-0.379, -0.125, 7.266], [-6.664, -0.125, 7.266], [-6.664, 3.444, 7.266], [-5.237, 5.236, 8.417], [-5.237, 1.667, 8.417], [-5.237, -5.47, 8.417], [-5.237, -1.901, 8.417], [-8.788, -3.569, 8.719], [-2.503, 0.0, 8.719], [-8.788, 0.0, 8.719], [-8.788, 3.569, 8.719], [-6.492, -3.569, 9.303], [-0.207, 0.0, 9.303], [-6.492, 0.0, 9.303], [-6.492, 3.569, 9.303], [-9.635, -1.784, 9.303], [-3.35, 1.784, 9.303], [-9.635, 1.784, 9.303], [-3.35, -1.784, 9.303], [-7.374, -1.791, 9.86], [-7.355, -5.36, 9.893], [-7.348, 1.772, 9.915], [-7.351, 5.334, 9.91], [-4.569, 3.475, 10.207], [-4.64, -0.093, 10.167], [-10.933, -0.094, 10.19], [-4.608, -3.665, 10.152], [-9.442, -1.759, 11.41], [-3.128, 1.539, 11.392], [-9.474, 1.704, 11.339], [-3.198, -1.852, 11.314], [-6.761, -3.56, 11.551], [-0.563, -0.011, 11.653], [-6.78, -0.037, 11.673], [-6.726, 3.547, 11.608], [-4.455, 3.565, 12.241], [-4.446, -0.054, 12.205], [-10.708, -0.012, 12.236], [-4.404, -3.593, 12.18], [-7.571, -1.828, 12.319], [-7.548, -5.294, 12.217], [-7.597, 1.779, 12.259], [-7.618, 5.319, 12.235], [-5.355, 5.333, 12.785], [-5.316, 1.752, 12.753], [-5.362, -5.337, 12.784], [-5.37, -1.863, 12.747], [-8.805, -3.667, 13.034], [-2.729, -0.498, 13.294], [-8.893, 0.157, 13.199], [-8.826, 3.515, 13.005], [-12.272, 4.65, 14.888], [-8.67, -1.524, 14.951], [-10.599, -5.54, 14.938], [-11.467, -0.565, 15.005], [-13.229, -4.575, 14.993], [-14.101, 0.562, 14.834], [-9.56, 3.578, 15.038], [-6.439, 0.04, 15.109], [-9.16, 1.005, 15.002], [-11.003, -3.02, 15.159], [-11.858, 2.034, 14.882], [-13.624, -2.008, 15.177], [-8.275, -4.034, 14.937], [-16.307, -0.954, 15.071], [-5.245, -0.914, 17.122], [-7.966, 0.117, 17.126], [-9.71, -3.947, 17.109], [-10.67, 1.147, 17.061], [-12.461, -2.949, 17.183], [-13.339, 2.159, 17.001], [-15.176, -1.92, 17.169], [-7.462, -2.429, 17.023], [-10.191, -1.396, 17.09], [-11.977, -5.487, 17.086], [-12.934, -0.357, 17.08], [-8.421, 2.655, 17.104], [-15.591, 0.657, 17.022], [-11.119, 3.68, 17.038], [-12.542, 3.944, 19.192], [-8.95, -2.173, 19.192], [-10.746, -6.252, 19.192], [-11.644, -1.154, 19.192], [-13.44, -5.232, 19.192], [-14.338, -0.134, 19.192], [-9.848, 2.925, 19.192], [-6.705, -0.644, 19.192], [-9.399, 0.376, 19.192], [-11.195, -3.703, 19.192], [-12.093, 1.395, 19.192], [-13.888, -2.683, 19.192], [-8.501, -4.722, 19.192], [-16.582, -1.664, 19.192], [-5.359, -1.154, 21.29], [-8.052, -0.134, 21.29], [-9.848, -4.212, 21.29], [-10.746, 0.886, 21.29], [-12.542, -3.193, 21.29], [-13.44, 1.905, 21.29], [-15.236, -2.173, 21.29], [-7.603, -2.683, 21.29], [-10.297, -1.664, 21.29], [-12.093, -5.742, 21.29], [-12.991, -0.644, 21.29], [-8.501, 2.415, 21.29], [-15.684, 0.376, 21.29], [-11.195, 3.434, 21.29]]}, "run_times": ["search of a film's placings with PET-MAD (128 atoms): 132 s on 16 vCPUs (AMD EPYC).", "r²SCAN+rVV10 relaxation of a slab, 5 runs (56 to 128 atoms): 40 to 645 s each on 16 vCPUs (AMD EPYC, Intel Xeon).", "r²SCAN+rVV10 levels of a slab (128 atoms): 181 s on 16 vCPUs (AMD EPYC)."]}